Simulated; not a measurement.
{"formula": "RbInCl2F2", "space_group": "P4/mmm", "property": "orbital make-up of the electronic states", "method": {"name": "r²SCAN+rVV10, with Löwdin's projections of the states", "program": "our DFT code", "known_error": "In our tests on 61 crystals, our DFT code and VASP agreed within 0.05 eV on a centre and 1 point on a share nine times in ten, but another choice of orbitals often changes a share by 10 to 60% of itself, and typically moves a centre by 0.1 eV, or by 0.3 for an early metal's d and 0.7 for a metal's p."}, "notes": ["Our DFT code projects the states on free atoms' orbitals, made orthogonal by Löwdin's method, and our own script averages over energy, so counts and shares are approximate.", "A shell's centre is the mean energy of the middle 80% of its filled states, over all its element's atoms, and its marks are the means around their 10% and 90% points. Its count includes its share of the bonds, so a formally empty shell has one too.", "What a shell has below the lowest energy that is counted, as in the 2s bands of N, O and F, is left out, so its count can be short.", "Energies are from the valence-band top, and states are counted down to −12 eV, or −17 for Rb 4p and In 5s. A shell may have gaps between its marks, so its centre is a mean and needn't be a level. Weight in a distant band can pull a mark far out, and the centre too.", "The shares of the highest filled and the lowest empty state are means over any states that are degenerate with them. Those within 0.3 eV can differ, since a flatter band nearby can outweigh that state.", "The rest of the states lies in shells that aren't named, such as most elements' outer s, or in no orbital, as between the atoms. Most metals' empty p shells aren't projected on, so their neighbours' counts and shares take in part of that weight.", "These states are calculated without spin–orbit coupling, which would split In 5p and Rb 4p.", "The remaining notes are on the crystal's structure and ground state.", "The gap of a halide in r²SCAN+rVV10 is typically 25 to 35% too narrow, by our tests."], "structure": {"cell": {"a": 4.176, "c": 8.232}, "sites": [["Rb", "1a", 0, 0, 0], ["In", "1d", 0.5, 0.5, 0.5], ["Cl", "2h", 0.5, 0.5, 0.2005], ["F", "2e", 0, 0.5, 0.5]], "relaxed_in": "r²SCAN+rVV10", "starting_structure": "a calculated one, made by putting other elements into a structure from the Materials Project or the Crystallography Open Database and relaxing it with the learned potential PET-OMat"}, "values": {"filled_shells": {"Rb 4p": {"electrons_per_atom": 6.0, "centre_eV": -8.24, "lower_mark_eV": -8.4, "upper_mark_eV": -8.1}, "In 5s": {"electrons_per_atom": 0.6, "centre_eV": -5.23, "lower_mark_eV": -11.2, "upper_mark_eV": -1.6}, "In 5p": {"electrons_per_atom": 0.6, "centre_eV": -2.78, "lower_mark_eV": -4.6, "upper_mark_eV": -0.8}, "Cl 3p": {"electrons_per_atom": 5.6, "centre_eV": -0.68, "lower_mark_eV": -2.1, "upper_mark_eV": -0.2}, "F 2p": {"electrons_per_atom": 5.6, "centre_eV": -2.5, "lower_mark_eV": -4.6, "upper_mark_eV": -1.4}}, "shares_within_0.3_eV_of_the_valence_band_top_percent": {"Cl 3p": 94, "F 2p": 4, "the rest": 1}, "shares_within_0.3_eV_of_the_conduction_band_bottom_percent": {"In 5s": 56, "Cl 3p": 14, "In 5p": 1, "F 2p": 1, "the rest": 28}, "shares_of_the_highest_filled_state_percent": {"Cl 3p": 79, "F 2p": 15, "In 5s": 1, "the rest": 4}, "shares_of_the_lowest_empty_state_percent": {"In 5s": 57, "Cl 3p": 13, "the rest": 31}}, "ground_state": {"method": "r²SCAN+rVV10", "program": "our DFT code", "energy_above_hull_meV_per_atom": 19, "magnetic_order": "none"}, "notes_on_the_results": {"notes": ["The highest energy at which Rb 4p holds most of the states is −8.11 eV, and the next band begins 2.00 eV above that."]}, "run_times": {"this_property": ["Our DFT code, r²SCAN+rVV10 single point with density of states (6 atoms, 108 k-points, 1,183-point k-mesh for the density of states): 10 s on 16 vCPUs (Intel Xeon)."]}}